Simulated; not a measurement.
{"formula": "RhSbF6", "space_group": "Fm-3m", "property": "Mössbauer parameters", "of": {"nucleus": "121Sb"}, "method": {"name": "r²SCAN", "program": "dft", "known_error": "In our tests its isomer shifts missed 16 measured ones by 0.5 mm/s on average, and its quadrupole couplings missed 83 measured ones of various elements, three of them Sb's, by 10% in the median."}, "notes": ["The parameters are for atoms at rest. Velocities are for the γ ray of 37.13 keV.", "The isomer shift is against InSb, from the density at the nucleus by a straight line that is fitted to the measured shifts of 16 sites. In our tests that line put InSb itself at +0.47 mm/s, and not at zero. How well it ranks similar crystals hasn't been tested.", "The values leave out spin–orbit coupling.", "The remaining notes are on the crystal's structure and ground state.", "In our tests on compounds of Rh, Ir, Pd, Pt or Au with oxygen or a halogen, the gap in r²SCAN was typically 30 to 50% narrower than HSE06's, which may itself be too wide.", "With spin–orbit coupling a gap in r²SCAN is usually too narrow, so it needn't be nearer the real one than the gap without."], "structure": {"cell": {"a": 8.281}, "sites": [["Rh", "4a", 0, 0, 0], ["Sb", "4b", 0.5, 0.5, 0.5], ["F", "24e", 0.241, 0, 0]], "relaxed_in": "r²SCAN", "starting_structure": "a calculated one from the Alexandria database"}, "values": {"sites": {"Sb": {"isomer_shift_mm_per_s": -11.22, "quadrupole_coupling_mm_per_s": 0}}}, "ground_state": {"method": "r²SCAN", "program": "dft", "energy_above_hull_meV_per_atom": 118, "magnetic_order": "none"}, "notes_on_the_results": {"notes": ["By Löwdin's projections, Sb's valence shell holds 1.83 s and 1.24 p electrons. These counts move charge from anions to cations, so they compare only between sites with like neighbours, and to about 0.03 electron. In a few test crystals an s electron was worth about −19 mm/s of shift, and a p electron +1."]}, "run_times": {"this_property": ["r²SCAN single point with electric field gradients (8 atoms, 7×7×7 k-mesh): 6 s on 4 vCPUs (AMD EPYC).", "r²SCAN single point (8 atoms, 7×7×7 k-mesh): 5 s on 4 vCPUs (AMD EPYC).", "Together these used 44 vCPU-seconds."]}}